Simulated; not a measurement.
{"formula": "YSc2ZnO", "space_group": "P4/mmm", "property": "plasma frequency and Fermi velocity", "method": {"name": "r²SCAN", "program": "The DFT code and BoltzTraP2 26.3.1", "known_error": "In our tests on 28 metals, its plasma frequencies missed the measured ones by 13% in the median and were mostly too high, most of all in the magnets Fe and FeSn, at 1.7 and 2.6 times the measured."}, "notes": ["BoltzTraP2 interpolated the bands from 220 irreducible k-points. The sums over the Fermi surface are at 300 K, without spin–orbit coupling. The plasma frequency is Drude's, unscreened. All electrons are taken to have one mean free path λ, which isn't calculated. Correlations that make electrons heavier are left out."], "structure": {"cell": {"a": 4.394, "c": 4.648}, "sites": [["Y", "1a", 0, 0, 0], ["Sc", "2e", 0, 0.5, 0.5], ["Zn", "1c", 0.5, 0.5, 0], ["O", "1b", 0, 0, 0.5]], "relaxed_in": "r²SCAN", "starting_structure": "a calculated one from the Alexandria database"}, "values": {"plasma_frequency_eV": 3.0, "rms_fermi_velocity_1e5_m_per_s": 3.83, "resistivity_times_mean_free_path_1e-16_ohm_m2": 20.8, "lowest_plasma_frequency_eV": 2.97, "highest_plasma_frequency_eV": 3.07, "resistivity_times_mean_free_path_along_best_axis_1e-16_ohm_m2": 20.6, "resistivity_times_mean_free_path_along_worst_axis_1e-16_ohm_m2": 20.9}, "ground_state": {"method": "r²SCAN", "program": "dft", "energy_above_hull_meV_per_atom": 45, "magnetic_order": "none"}, "notes_on_the_results": {"notes": ["The plasma frequency is 2.97 eV in the ab plane and 3.07 along c, with a root mean square of 3.00. On their own k-mesh, these sums have 0.42 states per eV and atom at the Fermi level.", "The resistivity times λ is 20.9 × 10⁻¹⁶ Ω m² in the ab plane and 20.6 along c, with a harmonic mean of 20.8."]}, "run_times": {"this_property": ["r²SCAN single point with band energies, 3 runs (5 atoms, 490 k-points): from 8 s (bands at 90 k-points) to 13 s (bands at 320 k-points) on 4 vCPUs (AMD EPYC), summing to 31 s.", "BoltzTraP2, band interpolation and Boltzmann transport, 2 runs (5 atoms, 4 bands): 2 s (90 irreducible k-points) and 2 s (220 irreducible k-points) on 4 vCPUs (AMD EPYC).", "Together these used 2.3 vCPU-minutes."]}}